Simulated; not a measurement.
{"series": "Responses to fields and strains: Fluorite oxides with 4 Y on cation sites and 2 anion vacancies, in a cell of 32 formula units, as a (001) film at +2% strain", "what_changes": "the host", "about": "These values are gathered from the members' own records, and the series may have further members that aren't given here. A pair of members is compared in the methods that have both. The methods disagree on it if two put it in opposite orders, each by more than any stated margin, and it's otherwise too close to tell if one is within that margin. Signs are counted likewise. A percentage is null where the mean size is within the margin. Agreement between methods doesn't show that they're right.", "quantities": [{"quantity": "the polar phase's static permittivity normal to the film", "methods_and_checks": ["DFT, for one domain at 0 K, from structures that the learned potential PET-MAD proposed. Each functional has its own relaxations. Against measurements, the static permittivity of stress-free cells in r²SCAN+rVV10 had errors of −31 to +145% (8 values) in HfO2 and its alloys and −11 to +27% (6 values) in ZrO2 and its alloys."], "members": [{"member": "Hf0.5Zr0.5O2", "r²SCAN+rVV10": 28.2, "PBEsol": 29.4, "LDA": 28.2}, {"member": "HfO2", "r²SCAN+rVV10": 25.5, "PBEsol": 27.0, "LDA": 24.3}, {"member": "ZrO2", "note": "Its own record lists a doubt. Of two searches for the stress-free polar phase, before any neutral vacancy was added, the less distorted cell was kept, which lay 15% of the way to another phase or variant. The other, at 28%, was 20 meV per formula unit lower in r²SCAN+rVV10.", "r²SCAN+rVV10": 30.4, "r²SCAN": 31.6, "PBEsol": 30.8, "LDA": 29.2}], "agreement": {"margin": 0.3, "all methods": {"on_each_member's_sign": {"agree": 3, "disagree": 0}, "on_each_pair's_order": {"agree": 3, "disagree": 0}}, "PBEsol against r²SCAN+rVV10": {"on_each_member's_sign": {"agree": 3, "disagree": 0}, "on_each_pair's_order": {"agree": 3, "disagree": 0}, "mean_difference": 1.03, "mean_absolute_difference_as_percent_of_the_mean_size": 3.7, "mean_absolute_difference_in_changes_between_members_as_percent_of_their_mean_size": 22.4}, "LDA against r²SCAN+rVV10": {"on_each_member's_sign": {"agree": 3, "disagree": 0}, "on_each_pair's_order": {"agree": 3, "disagree": 0}, "mean_difference": -0.8, "mean_absolute_difference_as_percent_of_the_mean_size": 2.9, "mean_absolute_difference_in_changes_between_members_as_percent_of_their_mean_size": 24.5}}}, {"quantity": "the polar phase's e33, in C/m²", "methods_and_checks": ["DFT, for one domain at 0 K, from structures that the learned potential PET-MAD proposed. Each functional has its own relaxations. Signs are for an axis along the polarisation, as counted from the fluorite structure. This quantity wasn't checked against measurements in HfO2 or ZrO2."], "members": [{"member": "Hf0.5Zr0.5O2", "PBEsol": -1.55, "LDA": -1.44}, {"member": "HfO2", "PBEsol": -1.81, "LDA": -1.54}, {"member": "ZrO2", "note": "Its own record lists a doubt. Of two searches for the stress-free polar phase, before any neutral vacancy was added, the less distorted cell was kept, which lay 15% of the way to another phase or variant. The other, at 28%, was 20 meV per formula unit lower in r²SCAN+rVV10.", "r²SCAN": -1.63, "PBEsol": -1.66, "LDA": -1.77}]}, {"quantity": "the polar phase's d33 with its plane clamped, in pm/V", "methods_and_checks": ["DFT, for one domain at 0 K, from structures that the learned potential PET-MAD proposed. Each functional has its own relaxations. Signs are for an axis along the polarisation, as counted from the fluorite structure. This quantity wasn't checked against measurements in HfO2 or ZrO2."], "members": [{"member": "Hf0.5Zr0.5O2", "PBEsol": -4.72, "LDA": -4.01}, {"member": "HfO2", "PBEsol": -6.02, "LDA": -4.31}, {"member": "ZrO2", "note": "Its own record lists a doubt. Of two searches for the stress-free polar phase, before any neutral vacancy was added, the less distorted cell was kept, which lay 15% of the way to another phase or variant. The other, at 28%, was 20 meV per formula unit lower in r²SCAN+rVV10.", "r²SCAN": -4.92, "PBEsol": -5.11, "LDA": -5.23}]}, {"quantity": "the tetragonal phase's static permittivity normal to the film, with its fourfold axis in the film's plane", "methods_and_checks": ["DFT, for one domain at 0 K, from structures that the learned potential PET-MAD proposed. Each functional has its own relaxations. Against measurements, the static permittivity of stress-free cells in r²SCAN+rVV10 had errors of −31 to +145% (8 values) in HfO2 and its alloys and −11 to +27% (6 values) in ZrO2 and its alloys."], "members": [{"member": "Hf0.5Zr0.5O2", "note": "In every method the tetragonal cell has distorted with the cell's own period, and only 24 to 33% of the Hf and Zr that could have eight bonds keep them. That can halve its permittivity.", "r²SCAN+rVV10": 32.4, "r²SCAN": 33.9, "PBEsol": 34.0, "LDA": 31.6}, {"member": "HfO2", "note": "In every method the tetragonal cell has distorted with the cell's own period, and only 0% of the Hf and Zr that could have eight bonds keep them. That can halve its permittivity.", "r²SCAN+rVV10": 24.0, "r²SCAN": 24.4, "PBEsol": 24.6, "LDA": 23.4}, {"member": "ZrO2", "note": "In every method the tetragonal cell has distorted with the cell's own period, and only 10 to 19% of the Hf and Zr that could have eight bonds keep them. That can halve its permittivity.", "r²SCAN+rVV10": 34.8, "r²SCAN": 34.0, "PBEsol": 35.4, "LDA": 36.6}], "agreement": {"margin": 0.3, "all methods": {"on_each_member's_sign": {"agree": 3, "disagree": 0}, "on_each_pair's_order": {"agree": 2, "disagree": 0, "too_close_to_tell": 1}}, "r²SCAN against r²SCAN+rVV10": {"on_each_member's_sign": {"agree": 3, "disagree": 0}, "on_each_pair's_order": {"agree": 2, "disagree": 0, "too_close_to_tell": 1}, "mean_difference": 0.367, "mean_absolute_difference_as_percent_of_the_mean_size": 3.0, "mean_absolute_difference_in_changes_between_members_as_percent_of_their_mean_size": 21.3}, "PBEsol against r²SCAN+rVV10": {"on_each_member's_sign": {"agree": 3, "disagree": 0}, "on_each_pair's_order": {"agree": 3, "disagree": 0}, "mean_difference": 0.933, "mean_absolute_difference_as_percent_of_the_mean_size": 3.1, "mean_absolute_difference_in_changes_between_members_as_percent_of_their_mean_size": 9.3}, "LDA against r²SCAN+rVV10": {"on_each_member's_sign": {"agree": 3, "disagree": 0}, "on_each_pair's_order": {"agree": 3, "disagree": 0}, "mean_difference": 0.133, "mean_absolute_difference_as_percent_of_the_mean_size": 3.5, "mean_absolute_difference_in_changes_between_members_as_percent_of_their_mean_size": 24.1}}}, {"quantity": "the monoclinic phase's static permittivity normal to the film, with its long axis (when stress-free) in the film's plane and its twofold axis in the film's plane", "methods_and_checks": ["DFT, for one domain at 0 K, from structures that the learned potential PET-MAD proposed. Each functional has its own relaxations. Against measurements, the static permittivity of stress-free cells in r²SCAN+rVV10 had errors of −31 to +145% (8 values) in HfO2 and its alloys and −11 to +27% (6 values) in ZrO2 and its alloys."], "members": [{"member": "Hf0.5Zr0.5O2", "r²SCAN+rVV10": 20.2, "r²SCAN": 20.6, "PBEsol": 21.2, "LDA": 20.1}, {"member": "HfO2", "r²SCAN+rVV10": 19.0, "r²SCAN": 19.4, "PBEsol": 20.1, "LDA": 19.2}, {"member": "ZrO2", "r²SCAN+rVV10": 21.5, "r²SCAN": 21.9, "PBEsol": 22.4, "LDA": 21.1}], "agreement": {"margin": 0.2, "all methods": {"on_each_member's_sign": {"agree": 3, "disagree": 0}, "on_each_pair's_order": {"agree": 3, "disagree": 0}}, "r²SCAN against r²SCAN+rVV10": {"on_each_member's_sign": {"agree": 3, "disagree": 0}, "on_each_pair's_order": {"agree": 3, "disagree": 0}, "mean_difference": 0.4, "mean_absolute_difference_as_percent_of_the_mean_size": 2.0, "mean_absolute_difference_in_changes_between_members_as_percent_of_their_mean_size": 0.0}, "PBEsol against r²SCAN+rVV10": {"on_each_member's_sign": {"agree": 3, "disagree": 0}, "on_each_pair's_order": {"agree": 3, "disagree": 0}, "mean_difference": 1.0, "mean_absolute_difference_as_percent_of_the_mean_size": 4.9, "mean_absolute_difference_in_changes_between_members_as_percent_of_their_mean_size": 8.0}, "LDA against r²SCAN+rVV10": {"on_each_member's_sign": {"agree": 3, "disagree": 0}, "on_each_pair's_order": {"agree": 3, "disagree": 0}, "mean_difference": -0.1, "mean_absolute_difference_as_percent_of_the_mean_size": 1.2, "mean_absolute_difference_in_changes_between_members_as_percent_of_their_mean_size": 24.0}}}]}